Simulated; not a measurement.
{"formula": "GaSi3C3N", "space_group": "Pm", "property": "surface energy and band edges", "of": {"face": "(0 1 3)", "terminations": ["GaSi3C3N, with GaSi3C3N at 1.55 Å beneath it as cut", "GaSi3C3N, with GaSi3C3N at 1.55 Å beneath it as cut"]}, "method": {"name": "r²SCAN on a slab", "program": "dft"}, "notes": ["The cut breaks 9.2 Si–C (1.86 to 1.90 Å), 1.8 Ga–C (1.99 Å), 1.8 Ga–N (1.99 Å) and 1.8 Si–N (1.79 Å) bonds per nm², for the two new faces together.", "The slab's two sides end in the same planes, but their atoms may lie differently, so its energy and stress are their means, and any pair of numbers has one for each.", "The slab is bare and stoichiometric. A learned potential (PET-OMat) chose its cut.", "The remaining notes are on the crystal's structure and ground state.", "The gap in r²SCAN is typically 20 to 30% too narrow, by our tests."], "caution": "Some of these results are doubtful; see the notes after them.", "structure": {"cell": {"a": 5.072, "b": 3.092, "c": 5.364, "beta": 90.24}, "sites": [["Ga", "1a", 0, 0, 0], ["Si", "1a", 0.4933, 0, 0.6675], ["Si", "1b", 0.5005, 0.5, 0.1738], ["Si", "1b", 0.9893, 0.5, 0.5014], ["C", "1a", 0.3956, 0, 0.0061], ["C", "1a", 0.8629, 0, 0.652], ["C", "1b", 0.3637, 0.5, 0.5009], ["N", "1b", 0.8582, 0.5, 0.1903]], "relaxed_in": "r²SCAN", "starting_structure": "a calculated one from the Alexandria database", "slab": {"atoms": 88, "thickness_A": 17.0, "surface_cell": {"a": 5.07, "b": 10.72, "gamma": 90.1}}}, "values": {"mean_surface_energy_J_per_m2": null, "ionisation_energy_eV": null, "electron_affinity_eV": null}, "ground_state": {"method": "r²SCAN", "program": "dft", "energy_above_hull_meV_per_atom": 43, "magnetic_order": "none"}, "notes_on_the_results": {"notes": ["As cut, the slab has an electric field inside, from a polar cut or from charge that passes between its sides, and it wasn't relaxed. Another termination of this face needn't have one. Such a field tilts a slab's levels, and makes its energy depend on its thickness. So its figures are unreliable, and none is given as a value."], "on_the_method": {"known_error": "None applies, since it gives no value."}}, "run_times": {"this_property": ["The learned potential PET-OMat, first guess at the structure, which DFT may not use (8 atoms): 9 s on 4 vCPUs (AMD EPYC).", "The learned potential PET-OMat, screening and relaxations of candidate slabs, 6 runs (at most 128 atoms): from 41 s (1 face) to 7.3 min (13 faces) on 16 vCPUs, summing to 13 min.", "r²SCAN single point, 10 runs: from 7 s (8 atoms, 147 k-points) to 95 s (32 atoms, 28 k-points, cell with vacuum) on 4 vCPUs (Intel Xeon), summing to 5.8 min.", "r²SCAN single point, 19 runs: from 15 s (24 atoms, 144 k-points, cell with vacuum) to 2.5 min (80 atoms, 72 k-points, cell with vacuum) on 16 vCPUs, summing to 17 min.", "r²SCAN relaxation in a fixed cell, 3 runs (cell with vacuum): from 15 s (24 atoms, 18 k-points, 8 steps) to 60 s (40 atoms, 60 k-points, 6 steps) on 16 vCPUs (Intel Xeon), summing to 1.7 min.", "HSE06 single point with band energies (8 atoms, 72 k-points, bands at 4 k-points): 7 s on 16 vCPUs (AMD EPYC).", "r²SCAN single point with band energies, 2 runs (8 atoms, bands at 1 k-point): 14 s (72 k-points) and 15 s (105 k-points) on 4 vCPUs (Intel Xeon).", "HSE06 single point (24 atoms, 21 k-points, cell with vacuum): 58 s on 16 vCPUs (Intel Xeon).", "Together these used 9.1 vCPU-hours.", "These runs were for 7 cuts of its faces together."]}}